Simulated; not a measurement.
{"formula": "As2O5", "space_group": "P2_12_12_1", "property": "point defect", "of": {"defect": "O vacancy", "site": ["O", "4a", 0.0965, 0.3161, 0.5408]}, "method": {"name": "DD-RSH-CAM supercell at one k-point, with the atoms held where r²SCAN left them after a search in PBEsol, and corrected for its size", "program": "VASP 6.6.1, with our DFT code for the band gap and the permittivities, and pydefect 0.10.1 for the correction", "known_error": "Seven anion vacancies' levels were 0.2 eV from measured ones on average."}, "notes": ["The remaining notes are on the crystal's structure and ground state.", "The gap in r²SCAN is typically 20 to 30% too narrow, by our tests."], "caution": "Some of these results are doubtful; see the notes after them.", "values": {"host_band_gap_eV": 5.91, "stable_charges": [2, 1, 0, -1, -2], "transition_levels": [{"charges": "+2/+1", "above_valence_band_eV": 4.12, "below_conduction_band_eV": 1.79}, {"charges": "+1/0", "above_valence_band_eV": 4.48, "below_conduction_band_eV": 1.43}, {"charges": "0/-1", "above_valence_band_eV": 4.79, "below_conduction_band_eV": 1.12}, {"charges": "-1/-2", "above_valence_band_eV": 4.94, "below_conduction_band_eV": 0.97}]}, "structure": {"cell": {"a": 4.643, "b": 8.49, "c": 8.692}, "sites": [["As", "4a", 0.1156, 0.0326, 0.284], ["As", "4a", 0.1221, 0.6528, 0.902], ["O", "4a", 0.0492, 0.0049, 0.4748], ["O", "4a", 0.0965, 0.3161, 0.5408], ["O", "4a", 0.1392, 0.1088, 0.7538], ["O", "4a", 0.1755, 0.52, 0.3306], ["O", "4a", 0.2109, 0.2233, 0.2525]], "relaxed_in": "r²SCAN", "starting_structure": "a measured one from the Crystallography Open Database"}, "ground_state": {"method": "r²SCAN", "program": "our DFT code", "energy_above_hull_meV_per_atom": 0, "magnetic_order": "none"}, "notes_on_the_results": {"notes": ["Charges from +2 to −2 were calculated, in a supercell of 84 atoms whose images lie 9.7 Å apart. There, at one mean-value k-point, away from Γ, VASP relaxed 15 defect structures with PBEsol, and then, with r²SCAN, the best at each charge that the defect held. A relaxation stops, often at its first step in the second functional, once it is predicted to gain under 4 meV more in the first or 8 meV in the second, and that gain is counted. One that runs out of steps may have up to 50 meV left. The size correction (after Kumagai and Oba) uses a static permittivity of 7.9 to 10.5 by axis. Of three sites it is on the one that is lowest at a charge of +2, by 0.70 and 0.75 eV in PBEsol. Its other charges were started only there, and on another site its levels may differ. Of the five sites that O has, only three were calculated.", "VASP then ran DD-RSH-CAM on five of the defect's structures and on the perfect cell, with the atoms held. Those are the states that were stable in r²SCAN or might become so, and the hybrid hasn't tested any other charge. The valence-band top is the perfect cell's highest level, moved by r²SCAN's step from its k-point to the true top, and the gap of 5.9 eV is DD-RSH-CAM's by our DFT code. DD-RSH-CAM's share of exact exchange falls from 100% at short range to 30% at long range, which is the inverse of the crystal's electronic permittivity, and is half way between at 0.3 Å.", "As the Fermi level rises through the gap, the defect's charge goes from +2 to +1, then 0, then −1, then −2. (+2/+1) lies 4.12 eV above the valence-band top and 1.79 eV below the conduction-band bottom. (+1/0) lies 4.48 eV above the valence-band top and 1.43 eV below the conduction-band bottom. (0/−1) lies 4.79 eV above the valence-band top and 1.12 eV below the conduction-band bottom. (−1/−2) lies 4.94 eV above the valence-band top and 0.97 eV below the conduction-band bottom.", "Counting from the valence-band top, the study from r²SCAN's energies, in HSE06's gap of 3.8 eV, has (+2/+1) at 2.52 eV; (+1/0) at 2.56 eV; (0/−1) at 3.23 eV; (−1/−2) at 3.53 eV. That puts (+2/+1) 1.25 eV, (+1/0) 1.21 eV, (0/−1) 0.54 eV and (−1/−2) 0.24 eV below HSE06's conduction-band bottom.", "At a charge of +2, its 2 nearest As (at first 1.79 Å away) move about 0.3 Å outwards. At a charge of +1, with one unpaired electron and 79% of the atoms' spin on one As and three O, its 2 nearest As (at first 1.79 Å away) move about 0.2 Å outwards. At a charge of 0, its 2 nearest As (at first 1.79 Å away) move about 0.1 Å inwards. At a charge of −1, with one unpaired electron and 70% of the atoms' spin on two As and four O, its 2 nearest As (at first 1.79 Å away) move about 0.05 Å inwards. At a charge of −2, its 2 nearest As (at first 1.79 Å away) move about 0.05 Å inwards.", "At a charge of −1, DD-RSH-CAM leaves a force of 1.2 eV/Å, net of any in the perfect cell, on an atom, so that state might gain up to some tenths of an eV by relaxing.", "The charge −1 is stable by only 0.08 eV, which is within this method's error, so it may not be stable at all. In our tests on nine oxides of Zn, Cd or main-group metals, DD-RSH-CAM's gap was always wider than the measured one, by 0.7 eV on average. So this gap may be too wide, and levels may lie nearer one edge or both than is given."]}, "run_times": {"this_property": ["Our DFT code, r²SCAN DFPT permittivity and Born charges with their ground state (28 atoms, 54 k-points, further k-points of its own for the field's response): 74 s on 16 vCPUs (AMD EPYC).", "Our DFT code, RPA@r²SCAN dielectric matrix at one q-point with its ground state (28 atoms, 2 k-points, 1,429 empty bands, 150 eV screening cutoff): 36 s on 16 vCPUs (AMD EPYC).", "Our DFT code, DD-RSH-CAM single point (28 atoms, 45 k-points): 5.6 min on 16 vCPUs (AMD EPYC).", "Our DFT code, r²SCAN single point (28 atoms, 45 k-points): 20 s on 4 vCPUs (Intel Xeon).", "Our DFT code, HSE06 single point (28 atoms, 45 k-points): 86 s on 16 vCPUs (AMD EPYC).", "Our DFT code, r²SCAN single point with band energies (28 atoms, 72 k-points, bands at 4 k-points): 37 s on 4 vCPUs (Intel Xeon).", "Our DFT code, r²SCAN DFPT Γ-point phonons, permittivity and Born charges with their ground state (28 atoms, 54 k-points, further k-points of its own for the field's response): 2.8 min on 16 vCPUs (AMD EPYC).", "pydefect, finite-size charge corrections, 20 runs: 2 to 4 s each on 4 vCPUs, summing to 51 s.", "Its runs, timed or not, include those on the perfect crystal, and the semilocal search for the defect's structures."]}}